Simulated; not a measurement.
{"formula": "CsCeMo2O8", "space_group": "P-3m1", "property": "band gap", "method": {"name": "HSE06, without phonons or spin–orbit coupling", "program": "dft", "known_error": "We have no test on such magnets, and in our tests on 44 magnetic insulators of 3d metals HSE06 missed the measured gap by 0.7 eV on average."}, "notes": ["The remaining notes are on the crystal's structure and ground state.", "r²SCAN+U can choose the wrong magnetic order, or give one to a crystal that really has none."], "caution": "The crystal's structure or ground state is in some doubt; see the notes after the results.", "values": {"band_gap_eV": 2.98, "gap_type": "direct", "valence_top_at": "Γ", "conduction_bottom_at": "Γ", "least_direct_gap_eV": 2.98, "sizes_of_the_largest_moments_within_atomic_spheres_μB": {"Ce": 0.94}}, "structure": {"cell": {"a": 6.131, "c": 8.32}, "sites": [["Cs", "1a", 0, 0, 0], ["Ce", "1b", 0, 0, 0.5], ["Mo", "2d", "1/3", "2/3", 0.2522], ["O", "2d", "1/3", "2/3", 0.0452], ["O", "6i", 0.1746, 0.8254, 0.3219]], "relaxed_in": "r²SCAN+U (U = 1 eV on Ce and 2.7 eV on Mo)", "starting_structure": "a calculated one from the Open Quantum Materials Database"}, "ground_state": {"method": "r²SCAN+U", "program": "dft", "energy_above_hull_meV_per_atom": 32, "band_gap_eV": 1.41, "magnetic_order": "ferromagnetic", "kind_of_order_is_decided_in_this_method": false}, "notes_on_the_results": {"notes": ["Both edges belong to the majority spin.", "The valence bands are as high at K, to within 0.01 eV.", "The remaining notes are on the crystal's structure and ground state.", "The crystal lies 32 meV per atom above another structure of this formula, one built by analogy with a form of CsNdMo₂O₈, in space group P2/c.", "The magnetic order is undecided, since the lowest states are too close to rank with confidence."]}, "run_times": {"this_property": ["HSE06 single point with band energies (12 atoms, 36 k-points, bands at 3 k-points, spin-polarised): 3.2 min on 16 vCPUs (Intel Xeon)."]}}